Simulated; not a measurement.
{"formula": "SrMnAsF", "space_group": "P4/nmm", "property": "relaxed structure and formation energy", "method": {"name": "r²SCAN", "program": "dft", "known_error": "On compounds other than oxides and halides in our tests, it missed measured formation enthalpies by 0.06 eV per atom and volumes by 1.6% on average. Its competing phases and elements may have used one too. Put on one zero, their energies agreed within 0.13 meV per atom in nine of ten, but about one magnetic run in fifty ended in another state."}, "notes": ["A learned potential took the relaxation's first steps, and DFT finished it. No distortion of lower symmetry was looked for, except any that an order of spins or orbitals brings, so the crystal may be unstable against one.", "The hull is built from a list of measured and predicted phases of these elements, in the same method. Most of those were relaxed by a learned potential and then loosely by DFT, which in a few left the potential's cell as it was.", "In our tests the cohesive energies of 22 transition metals missed by 0.4 eV per atom on average, and a compound carries its elements' errors in proportion.", "Our list of phases has no other structure of this formula, so none was compared.", "r²SCAN can choose the wrong magnetic order, or give one to a crystal that really has none."], "caution": "Some of these results are doubtful; see the notes after them.", "values": {"formation_energy_eV_per_atom": -2.226, "energy_above_hull_meV_per_atom": 0, "cohesive_energy_eV_per_atom": 4.42, "band_gap_eV": 1.09, "gap_is_direct": false, "least_direct_gap_eV": 1.34, "density_g_per_cm3": 5.06, "volume_Å3_per_atom": 19.4, "magnetic_order": "antiferromagnetic", "kind_of_order_is_decided_in_this_method": true, "net_moment_μB_per_formula_unit": 0.0, "dimensions_of_bonding": 3, "is_polar": false, "nearest_neighbours_Å": {"Sr–F": 2.48, "Mn–As": 2.55}, "neighbours": {"Sr": "4 F at 2.48 Å and 4 As at 3.36 Å [SrF₄As₄ square antiprism]", "Mn": "4 As at 2.55 Å and 4 Mn at 2.92 Å [MnAs₄ tetrahedron]", "As": "4 Mn at 2.55 Å and 4 Sr at 3.36 Å", "F": "4 Sr at 2.48 Å"}, "shortest_distances_of_other_pairs_Å": {"Sr–Mn": 3.79}, "lowest_mixture_of_other_formulas": [{"formula": "SrMn2As2", "space_group": "P-3m1", "share_of_atoms": 0.5, "formation_energy_eV_per_atom": -0.929, "structure_is_from": "the Materials Project"}, {"formula": "Sr3MnAsF5", "space_group": "P4/nmm", "share_of_atoms": 0.5, "formation_energy_eV_per_atom": -3.433, "structure_is_from": "our own calculations"}], "energy_above_that_mixture_meV_per_atom": -45}, "structure": {"origin_choice": 2, "cell": {"a": 4.129, "c": 9.104}, "sites": [["Sr", "2c", 0.25, 0.25, 0.3485], ["Mn", "2a", 0.75, 0.25, 0], ["As", "2c", 0.25, 0.25, 0.835], ["F", "2b", 0.75, 0.25, 0.5]], "relaxed_in": "r²SCAN", "before_relaxation": {"source": "a calculated one from the Open Quantum Materials Database", "space_group": "P4/nmm", "origin_choice": 2, "cell": {"a": 3.926, "c": 9.065}, "sites": [["Sr", "2c", 0.25, 0.25, 0.3374], ["Mn", "2a", 0.75, 0.25, 0], ["As", "2c", 0.25, 0.25, 0.8462], ["F", "2b", 0.75, 0.25, 0.5]]}}, "notes_on_the_results": {"notes": ["Through its 4 As and 4 F, Sr shares faces with 4 Sr, edges with 4 Sr and 4 Mn, and corners with 4 Sr and 8 Mn. Through its 4 As, Mn shares edges with 4 Sr and 4 Mn, and corners with 8 Sr and 4 Mn (Mn–As–Mn 108°).", "The formation energy is relative to fcc Sr (ferromagnetic in r²SCAN, unlike the real metal; the moments lower that metal by about 8 meV per Sr atom), antiferromagnetic δ-Mn (lower in r²SCAN than its usual form), black As (not its usual form) and F₂ molecules.", "The relaxed crystal is itself among the listed phases, one from our own calculations.", "The band gap is indirect, from Γ to M. The least direct gap lies at Γ.", "Without a U, the gap in r²SCAN of a compound with moments on an open d shell can be several times too narrow."]}, "run_times": {"relaxation_and_ground_state": ["The learned potential PET-OMat, first guess at the structure, which DFT may not use (8 atoms): 8 s on 4 vCPUs (Intel Xeon).", "r²SCAN single point, 8 runs (8 atoms, spin-polarised): from 12 s (72 k-points) to 37 s (576 k-points) on 4 vCPUs (AMD EPYC), summing to 2.9 min.", "r²SCAN single point, 7 runs (spin-polarised, light settings): from 9 s (16 atoms, 196 k-points) to 32 s (32 atoms, 96 k-points) on 16 vCPUs (AMD EPYC), summing to 95 s.", "r²SCAN relaxation, 2 runs (8 atoms, 256 k-points, spin-polarised): 8 s (2 steps) and 14 s (7 steps) on 16 vCPUs (AMD EPYC).", "r²SCAN relaxation (8 atoms, 64 k-points, spin-polarised, 6 steps): 24 s on 4 vCPUs (AMD EPYC).", "r²SCAN single point with band energies (8 atoms, 256 k-points, bands at 63 k-points, spin-polarised): 16 s on 16 vCPUs (AMD EPYC).", "r²SCAN single point with band energies (8 atoms, 256 k-points, bands at 6 k-points, spin-polarised): 25 s on 4 vCPUs (AMD EPYC).", "Together these used 51 vCPU-minutes."]}}